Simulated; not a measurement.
{"formula": "TaNb2Mn9", "space_group": "R-3m", "property": "Bader charges", "method": {"name": "r²SCAN, with Bader's analysis of the density", "program": "our DFT code", "known_error": "In our tests on over 100 crystals, our DFT code's and VASP's mean charges of an element differed by 0.01 e in the median, and by about 0.3 e at most, in perchlorates, where our DFT code's match a calculation with all the electrons."}, "notes": ["Sites are numbered by element in the order of the structure's list, and are given only where an element's atoms differ by 0.05 e or more.", "A range is over the atoms of one site, which the magnetic order or its distortion makes unlike.", "A Bader charge is not an oxidation state: in a salt it's usually smaller, and in an alloy it also counts how the atoms share the space.", "Our own script averages the atoms' charges, and gives any maximum of the density on a bond between two like atoms of a non-metal or metalloid to those atoms.", "Electrons between the atoms, as in an electride, count as an atom's unless the density has a maximum there.", "The values leave out spin–orbit coupling.", "The remaining notes are on the crystal's structure and ground state.", "A non-collinear magnetic order, of which none was calculated, may be lower.", "r²SCAN can give a metal moments that are too large, or that the real one lacks, and can choose the wrong order.", "r²SCAN's large moments on Mn made several metals' volumes over 5% too large in our tests."], "caution": "The crystal's structure or ground state is in some doubt; see the notes after the results.", "values": {"mean_charges_e": {"Ta": 0.81, "Nb": 0.73, "Mn": -0.25}, "charges_of_unlike_sites_e": {"Mn1": -0.29, "Mn2": -0.23, "Mn3": {"from": -0.27, "to": -0.22}}, "mean_basin_volumes_Å3": {"Ta": 18.0, "Nb": 16.0, "Mn": 13.5}}, "structure": {"cell": {"a": 4.97, "c": 24.004}, "sites": [["Ta", "3a", 0, 0, 0], ["Nb", "6c", 0, 0, 0.1405], ["Mn", "3b", 0, 0, 0.5], ["Mn", "6c", 0, 0, 0.3365], ["Mn", "18h", 0.1618, 0.8382, 0.2483]], "relaxed_in": "r²SCAN", "starting_structure": "a calculated one from the Alexandria database"}, "ground_state": {"method": "r²SCAN", "program": "our DFT code", "energy_above_hull_meV_per_atom": 128, "magnetic_order": "antiferromagnetic"}, "notes_on_the_results": {"notes": ["The remaining notes are on the crystal's structure and ground state.", "In its magnetic order, a distortion strains the crystal by up to 1.4% and shifts atoms by up to 0.09 Å, which is averaged out in the structure that is given."]}, "run_times": {"this_property": ["Our DFT code, r²SCAN single point with Bader charges (24 atoms, 270 k-points, spin-polarised): 2.1 min on 16 vCPUs (AMD EPYC)."]}}